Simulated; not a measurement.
{"formula": "Ta2MoB6", "space_group": "P6/mmm", "property": "plasma frequency and Fermi velocity", "method": {"name": "r²SCAN", "program": "The DFT code and BoltzTraP2 26.3.1", "known_error": "In our tests on 28 metals, its plasma frequencies missed the measured ones by 13% in the median and were mostly too high, most of all in the magnets Fe and FeSn, at 1.7 and 2.6 times the measured."}, "notes": ["BoltzTraP2 interpolated the bands from 10584 irreducible k-points. The sums over the Fermi surface are at 300 K, without spin–orbit coupling. The plasma frequency is Drude's, unscreened. All electrons are taken to have one mean free path λ, which isn't calculated. Correlations that make electrons heavier are left out.", "These are the figures of the magnetic order that is given, and can change much with that order."], "caution": "The crystal's structure or ground state is in some doubt; see the notes after the results.", "values": {"plasma_frequency_eV": 5.94, "rms_fermi_velocity_1e5_m_per_s": 6.23, "resistivity_times_mean_free_path_1e-16_ohm_m2": 9.26, "lowest_plasma_frequency_eV": 5.73, "highest_plasma_frequency_eV": 6.04, "resistivity_times_mean_free_path_along_best_axis_1e-16_ohm_m2": 9.0, "resistivity_times_mean_free_path_along_worst_axis_1e-16_ohm_m2": 9.82}, "structure": {"cell": {"a": 5.296, "c": 3.339}, "sites": [["Ta", "2c", "1/3", "2/3", 0], ["Mo", "1a", 0, 0, 0], ["B", "6k", 0.3324, 0, 0.5]], "relaxed_in": "r²SCAN", "starting_structure": "a calculated one from the Alexandria database"}, "ground_state": {"method": "r²SCAN", "program": "dft", "energy_above_hull_meV_per_atom": 107, "magnetic_order": "antiferromagnetic", "kind_of_order_is_decided_in_this_method": false}, "notes_on_the_results": {"notes": ["The plasma frequency is 6.04 eV in the ab plane and 5.73 along c, with a root mean square of 5.94. On their own k-mesh, these sums have 0.31 states per eV and atom at the Fermi level.", "The resistivity times λ is 9.00 × 10⁻¹⁶ Ω m² in the ab plane and 9.82 along c, with a harmonic mean of 9.26.", "The remaining notes are on the crystal's structure and ground state.", "The magnetic order is undecided, since the lowest states are too close to rank with confidence. DFT often gives a metal weak moments that the real one lacks, so this one's may not be real."]}, "run_times": {"this_property": ["r²SCAN single point with band energies, 29 runs (18 atoms, 750 k-points, spin-polarised): from 23 s (bands at 90 k-points) to 73 s (bands at 756 k-points) on 16 vCPUs, summing to 19 min.", "BoltzTraP2, band interpolation and Boltzmann transport, 4 runs (18 atoms, 20 bands): from 12 s (90 irreducible k-points) to 29 s (1,440 irreducible k-points) on 4 vCPUs (AMD EPYC), summing to 71 s.", "BoltzTraP2, band interpolation and Boltzmann transport, 2 runs (18 atoms, 20 bands): 94 s (3,900 irreducible k-points) and 7.1 min (10,584 irreducible k-points) on 32 vCPUs (AMD EPYC).", "Together these used 9.7 vCPU-hours."]}}